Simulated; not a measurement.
{"formula": "CaHf(PO4)2", "space_group": "C2/m", "property": "lattice thermal conductivity", "of": {"temperature_K": 300}, "method": {"name": "harmonic phonons by finite displacements in r²SCAN", "program": "Our DFT code for the forces and phonopy 4.13 for the interpolation, with our own scripts for the force constants and sums", "known_error": "In our tests of r²SCAN, 11 of 136 crystals with a measured structure had an imaginary mode, and in 7 crystals whose lowest mode was at 20i to 73i cm⁻¹, VASP's lay within 9 cm⁻¹ of it."}, "notes": ["Wavevectors q are in the reciprocal axes of the conventional cell.", "The values leave out spin–orbit coupling.", "The remaining notes are on the crystal's structure and ground state.", "The gap in r²SCAN is typically 20 to 30% too narrow, by our tests."], "caution": "Some of these results are doubtful; see the notes after them.", "values": {"conductivity_W_per_m_K": null}, "structure": {"cell": {"a": 8.19, "b": 5.335, "c": 7.172, "beta": 89.69}, "sites": [["Ca", "2a", 0, 0, 0], ["Hf", "2c", 0, 0, 0.5], ["P", "4i", 0.3575, 0, 0.2641], ["O", "4i", 0.2396, 0, 0.4313], ["O", "4i", 0.2763, 0, 0.0777], ["O", "8j", 0.033, 0.2621, 0.7147]], "relaxed_in": "r²SCAN", "starting_structure": "a calculated one, made by putting other elements into a structure from the Materials Project or the Crystallography Open Database and relaxing it with the learned potential PET-OMat"}, "ground_state": {"method": "r²SCAN", "program": "our DFT code", "energy_above_hull_meV_per_atom": 35, "magnetic_order": "none"}, "notes_on_the_results": {"notes": ["No conductivity was calculated, since the Boltzmann equation needs every phonon to be real.", "There are imaginary modes at 5 of the 9 wavevectors that were calculated. The lowest calculated mode is 33i cm⁻¹ at q = (1/2, 0, 1/4). It has 47% of its kinetic energy on Ca and 40% on O, and moves the atoms mostly along b. Ca moves furthest. So the crystal would distort at 0 K, unless zero-point motion prevents it. Heat can make such a structure stable, which harmonic phonons can't show.", "The remaining notes are on the crystal's structure and ground state.", "The crystal lies 35 meV per atom above another structure of this formula, one built by analogy with a form of CaZrP₂O₈, in space group Pnma."]}, "run_times": {"this_property": ["Our DFT code, r²SCAN single point, 27 runs (12 atoms, 96 k-points): 11 to 17 s each on 4 vCPUs (AMD EPYC), summing to 6.4 min.", "Our DFT code, r²SCAN single point, 115 runs: from 9 s (24 atoms, 48 k-points) to 66 s (48 atoms, 24 k-points) on 16 vCPUs (AMD EPYC), summing to 32 min.", "Our DFT code, r²SCAN DFPT permittivity and Born charges with their ground state (12 atoms, 60 k-points, further k-points of its own for the field's response): 10 s on 16 vCPUs (AMD EPYC).", "phonopy, phonon spectrum and thermal properties from given force constants (12 atoms): 5 s on 4 vCPUs (AMD EPYC).", "phonopy, phonon density of states from given force constants (12 atoms): 3 s on 4 vCPUs (AMD EPYC).", "Together these used 9.1 vCPU-hours."]}}